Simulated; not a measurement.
{"formula": "BaMg5As4", "space_group": "P-3m1", "property": "point defect", "of": {"defect": "Nd on Ba's site"}, "method": {"name": "HSE06 supercell at one k-point, with the atoms held where r²SCAN left them after a search in PBEsol, and corrected for its size, with the 4f electrons of Nd held in the core, as many as Nd³⁺ has", "program": "VASP 6.6.1, with our DFT code for the band gap and the permittivities, and pydefect 0.10.1 for the correction", "known_error": "This sort of defect wasn't checked systematically, but donors' levels deeper than 0.1 eV were 0.3 eV from measured ones on average, and anion vacancies' 0.5 eV; any level at which the 4f shell of Nd gains or loses an electron is missing, and so is any charge that needs one."}, "notes": ["Charges from +1 to −1 were calculated, in a supercell of 70 atoms whose images lie 11.6 Å apart. There, at one mean-value k-point, away from Γ, VASP relaxed ten defect structures with PBEsol, and then, with r²SCAN, the best at each charge that the defect held. A relaxation stops, often at its first step in the second functional, once it is predicted to gain under 4 meV more in the first or 8 meV in the second, and that gain is counted. One that runs out of steps may have up to 50 meV left. The size correction (after Kumagai and Oba) uses a static permittivity of 19.5 to 19.7 by axis.", "Only the nearest neighbours are listed, so longer bonds may be left out.", "A shallow level's depth isn't the hybrid's own, since the model takes its mass and permittivity from the study in r²SCAN.", "The remaining notes are on the crystal's structure and ground state.", "The gap in r²SCAN is typically 20 to 30% too narrow, by our tests."], "caution": "Some of these results are doubtful; see the notes after them.", "values": {"host_band_gap_eV": 1.38, "stable_charges": [1, 0], "transition_levels": [{"charges": "+1/0", "above_valence_band_eV": 1.37, "below_conduction_band_eV": 0.02, "kind": "shallow donor"}]}, "structure": {"cell": {"a": 4.373, "c": 14.499}, "sites": [["Ba", "1a", 0, 0, 0], ["Mg", "1b", 0, 0, 0.5], ["Mg", "2d", "1/3", "2/3", 0.2051], ["Mg", "2d", "1/3", "2/3", 0.6627], ["As", "2d", "1/3", "2/3", 0.3931], ["As", "2d", "1/3", "2/3", 0.8507]], "relaxed_in": "r²SCAN", "starting_structure": "a calculated one, made by putting other elements into a structure from the Materials Project or the Crystallography Open Database and relaxing it with the learned potential PET-OMat"}, "ground_state": {"method": "r²SCAN", "program": "our DFT code", "energy_above_hull_meV_per_atom": 27, "magnetic_order": "none"}, "notes_on_the_results": {"notes": ["VASP then ran HSE06 on two of the defect's structures and on the perfect cell, with the atoms held. Those are the states that were stable in r²SCAN or might become so, and the hybrid hasn't tested any other charge. The valence-band top is the perfect cell's highest level, moved by r²SCAN's step from its k-point to the true top, and the gap of 1.4 eV is HSE06's by our DFT code.", "As the Fermi level rises through the gap, the defect's charge goes from +1 to 0. (+1/0) is shallow: no deeper state of its electron was found, and a hydrogen-like model with a calculated band mass of 0.44 free-electron masses binds it by roughly 0.016 eV. No negative state was found to be stable in the gap.", "Counting from the valence-band top, the study from r²SCAN's energies, in the same gap, has (+1/0) shallow, about 0.016 eV from the conduction-band bottom by a hydrogen-like model.", "At a charge of +1, it has 6 As at 3.18 Å and 6 Mg at 3.90 Å, where Ba had 6 As at 3.33 Å and 6 Mg at 3.90 Å.", "In HSE06 some of the charge is in a band at a charge of 0, so that state is left out.", "The 4f electrons of Nd are held in the core, so any band edge, level or trapping that they would bring is left out. At a charge of −1 the extra electrons spread widely from each of the search's usual starting structures that settled in PBEsol, whose conduction band lies too low. So four distorted starting structures were relaxed again at a k-point where that band lies 0.54 eV higher. None gave a settled structure with those electrons localised in the gap. A DX centre isn't ruled out.", "These further numbers aren't settled. A state at a charge of 0 isn't counted, since some of the charge is in a band. If it is counted, then by HSE06's own states, at +1 and 0, (+1/0) lies 0.13 eV below the conduction-band bottom. The energy of so spread an electron depends on the cell. At its one k-point, the perfect crystal's lowest empty level lies 0.17 eV above the conduction-band bottom, and the electron gains up to 0.08 eV by exchange with itself."]}, "run_times": {"this_property": ["Our DFT code, r²SCAN single point (10 atoms, 54 k-points): 6 s on 4 vCPUs (AMD EPYC).", "Our DFT code, HSE06 single point with band energies (10 atoms, 72 k-points, bands at 1 k-point): 47 s on 16 vCPUs (AMD EPYC).", "Our DFT code, r²SCAN single point with band energies (10 atoms, 98 k-points, bands at 4 k-points): 7 s on 4 vCPUs (AMD EPYC).", "Our DFT code, r²SCAN DFPT Γ-point phonons, permittivity and Born charges with their ground state (10 atoms, 72 k-points, 300-point k-mesh for the density and further k-points of its own for the field's response): 47 s on 16 vCPUs (AMD EPYC).", "pydefect, finite-size charge corrections, 10 runs: 2 s each on 4 vCPUs, summing to 20 s.", "Its runs, timed or not, include those on the perfect crystal, and the semilocal search for the defect's structures."]}}